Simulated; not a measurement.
{"formula": "Y2Pd4Al3", "space_group": "Cmce", "property": "plasma frequency and Fermi velocity", "method": {"name": "r²SCAN", "program": "The DFT code and BoltzTraP2 26.3.1", "known_error": "In our tests on 28 metals, its plasma frequencies missed the measured ones by 13% in the median and were mostly too high, most of all in the magnets Fe and FeSn, at 1.7 and 2.6 times the measured."}, "notes": ["BoltzTraP2 interpolated the bands from 1994 irreducible k-points. The sums over the Fermi surface are at 300 K, without spin–orbit coupling. The plasma frequency is Drude's, unscreened. All electrons are taken to have one mean free path λ, which isn't calculated. Correlations that make electrons heavier are left out."], "structure": {"cell": {"a": 5.562, "b": 15.29, "c": 7.571}, "sites": [["Y", "8f", 0, 0.1078, 0.4143], ["Pd", "8e", 0.25, 0.4371, 0.25], ["Pd", "8f", 0, 0.1829, 0.0203], ["Al", "4a", 0, 0, 0], ["Al", "8e", 0.25, 0.2703, 0.25]], "relaxed_in": "r²SCAN", "starting_structure": "a calculated one from the Alexandria database"}, "values": {"plasma_frequency_eV": 3.28, "rms_fermi_velocity_1e5_m_per_s": 3.86, "resistivity_times_mean_free_path_1e-16_ohm_m2": 19.4, "lowest_plasma_frequency_eV": 3.16, "highest_plasma_frequency_eV": 3.37, "resistivity_times_mean_free_path_along_best_axis_1e-16_ohm_m2": 18.4, "resistivity_times_mean_free_path_along_worst_axis_1e-16_ohm_m2": 20.4}, "ground_state": {"method": "r²SCAN", "program": "dft", "energy_above_hull_meV_per_atom": 6, "magnetic_order": "none"}, "notes_on_the_results": {"notes": ["The plasma frequency is 3.37 eV along b, 3.30 along c and 3.16 along a, with a root mean square of 3.28. On their own k-mesh, these sums have 0.49 states per eV and atom at the Fermi level.", "The resistivity times λ is 18.4 × 10⁻¹⁶ Ω m² along b, 19.4 along c and 20.4 along a, with a harmonic mean of 19.4."]}, "run_times": {"this_property": ["r²SCAN single point with band energies, 11 runs (18 atoms, 144 k-points): from 10 s (bands at 50 k-points) to 51 s (bands at 665 k-points) on 16 vCPUs (AMD EPYC), summing to 6.1 min.", "BoltzTraP2, band interpolation and Boltzmann transport, 5 runs (18 atoms, 8 bands): from 2 s (50 irreducible k-points) to 19 s (1,994 irreducible k-points) on 4 vCPUs (Intel Xeon), summing to 31 s.", "Together these used 1.7 vCPU-hours."]}}